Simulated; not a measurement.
{"film": "amorphous InGaZnO₄ of low density (4.75 g/cm³)", "defect": "one added F", "series": "Added F atoms in amorphous InGaZnO₄ of low density (4.75 g/cm³), from site to site", "method": "Plane-wave PAW DFT in our DFT code, at the one k-point (¼, ¼, ¼) and at the film's own fixed lattice. r²SCAN found the structures, with the middle of a smooth cutoff at 330 eV in the searches and then at 540 eV. HSE06, DD-PBE0 and HISS are single points at those structures, at 510 eV. DD-PBE0 has 1/ε∞ = 0.337 of exact exchange, by the film's calculated ε∞, and HISS is a double range-separated hybrid. An even number of electrons was relaxed without spin, and then tested for a lower magnetic state in r²SCAN, but not in the hybrids. \"HSE06, relaxed\" is no single point, but has each structure converged again in HSE06. At each charge DFT relaxed starting structures about the site. Where a first round of those gave a form of the wanted sort, with an even number of electrons, a learned potential proposed more. The lowest form of that sort was taken, which needn't be the lowest in the cell. Where hops were searched, it then settled, step by step, into any lower minimum that it reaches with its charge kept, either over less than 0.2 eV or, if that minimum is no hop away, by a way no higher than its lowest hop. The film wasn't annealed about it. Only the ion F⁻ was searched, between the film's atoms or in the place of an O that it pushes out. The first starts lay within about 3.5 Å of the chosen O, and were followed wherever they relaxed to. A formation energy has the Fermi level at the same method's conduction edge, counts F from ½F₂ at rest, and has Kumagai and Oba's correction for a charge's images. The edges are from a 2×2×2 mesh through Γ. Electrons that spread over more than a quarter of the atoms are the band's, and give no value. Atoms' charges and spins, lengths and harmonic wavenumbers are r²SCAN's, the last with all but the defect's own atoms held. A free energy adds the ideal gases, those atoms' modes and an O₂'s spin states, less the chosen O's three modes for each O of the film that those atoms include or replace, and no other change in the film's vibrations or edges. To see whether the glass itself had relaxed, each of r²SCAN's forms was undone and relaxed, which can miss a gain. A form one hop away wasn't, and may include one. It's the end of a hop that was recorded, and others may end lower. In, Ga and Zn count as bonded to O, F or N within 2.65, 2.35 and 2.5 Å, and to Cl within 0.35 more. Two anions are bonded within 2.1 Å, or 2.3 with Cl. A metal's count of O leaves out an added O₂. Its bond to O is broken or made if it passes that length by 0.15 Å on both sides. Coordinates are in Å from the middle of the defect's anions, or from the O that has most of a lone hole, as are a form's distances to the chosen site and to other forms. The film's change leaves out any atom that is added or taken out, with its bonds.", "film's_making": "The film is modelled by 8 cubic, periodic and stoichiometric cells of 168 atoms, with no surface and no hydrogen of their own. A learned potential cooled each from a melt, at 10 K/ps from 1,900 to 700 K, in a swollen box that it then released, which left it less dense, with wider voids. r²SCAN relaxed the cells to zero pressure, though a cube keeps a shear stress of about 1 GPa, and aged them: it put a vacancy (neutral, and +2) or a proton at each O, or a hydride beside each metal atom, relaxed, undid that and relaxed again, and kept any form that was over 0.04 eV lower with no O–O or metal–metal bond. A wider search can still find lower ones. A sputtered or ALD film isn't made so, and its structure may differ.", "known_errors": "At 30 sites of ten such defects in three compositions, r²SCAN's search was repeated with up to twice the starts and other random shakes. Of their 55 forms, 51 kept their energy within 0.05 eV. The other four differed by 0.3 to 0.5 eV (20 to 35% of r²SCAN's mean gap), two each way, so a search can miss a lower form. In cells four times as large, relaxed again in r²SCAN at the lower cutoff and with no new search, 55 formation energies moved by 0.13 eV, and 39 levels by 0.12 (root mean squares; both about 9% of that gap). Those of charged added O, of two holes and of two trapped electrons moved by up to 0.5. At the same structures, 16 r²SCAN levels differed in VASP by 0.04 eV, and 47 formation energies by 0.08 (root mean squares; 3 and 6% of that gap).", "lab_check": "No energy or level of this defect in an amorphous film was compared with a measurement, so those and their trends with composition are unchecked. In crystals, the enthalpies of making ZnF₂ and GaF₃ from their metals' oxides and F₂, with O₂ given off, were compared with measured ones, at 298 K and with r²SCAN's harmonic modes. HSE06's were 2.5% off (0.05 eV for each F; a root mean square), within our bar of 0.2 eV, r²SCAN's and DD-PBE0's 3%, and HISS's 6%. HSE06's gap of amorphous InGaZnO₄ is 21% under measured ones, and DD-PBE0's and HISS's are 8 to 9% over.", "cell": {"atoms": "In24 Ga24 Zn24 O96", "side_Å": 13.77, "film's_density_g/cm³": 4.75}, "site": "cell 5, site 161, an O that was chosen at random, apart from its cell's others", "cell's_gap_eV": {"r²SCAN": 1.6, "HSE06": 2.72, "DD-PBE0": 4.27, "HISS": 3.61, "HSE06, relaxed": 2.77}, "calculated_static_permittivity_in_the_correction": 8.0, "charges": [{"charge": "−1", "starting_structures": "45", "it_is": "a fluoride ion", "its_anions": [{"atom": "F", "its_metals_(and_how_many_O_each_has)": "In at 2.26 Å (5 O), In at 2.28 Å (5 O)", "Bader_charge_e": -0.81}], "from_the_chosen_site_Å": 4.08, "film's_change": {"furthest_move": "O by 0.52 Å", "move_over_0.5_Å": "1 O", "bonds_broken": "1 In–O", "bonds_made": "1 In–O"}, "atoms_within_3.5_Å_xyz": "F 0.00 0.00 0.00; In -0.37 -1.09 -1.94; In -2.19 -0.32 0.52; O -2.10 0.34 -1.50; O -1.57 -2.25 -0.23; O -1.09 0.19 2.54; Zn 2.22 -1.36 1.12; O 1.56 -1.76 -1.74; O 2.99 0.19 0.07; In 0.67 1.55 2.63; Ga 2.69 -0.33 -1.66; O 1.59 -0.58 2.90; O 1.93 0.98 -2.66; O 1.48 -3.08 0.69", "its_own_atoms'_wavenumbers_cm⁻¹": [301, 240, 173], "formation_energy_eV": {"r²SCAN": -3.53, "HSE06": -3.45, "DD-PBE0": -4.16, "HISS": -4.02, "HSE06, relaxed": -3.48}, "of_which_the_images'_correction_in_r²SCAN_eV": 0.15, "to_add_for_a_free_energy_eV": {"against": "1 bar of F₂", "100 °C": 0.31, "250 °C": 0.42}}], "note_on_the_runs": "A run of rough relaxations has up to four, with the time of all and the steps of the longest.", "run_times": ["rough r²SCAN relaxations of a search, in our DFT code, 13 runs (168 to 169 atoms): 249 to 2,358 s each on 4 vCPUs (AMD EPYC, Intel Xeon).", "relaxations with a learned potential, and not DFT (169 atoms): 6 s on one shared H100.", "r²SCAN relaxation and single point, in our DFT code, 2 runs (168 to 169 atoms): 319 to 341 s each on 8 vCPUs (AMD EPYC, Intel Xeon).", "single points in HSE06, DD-PBE0, HISS, with the search for lower states, in our DFT code (169 atoms): 45 s on one H100.", "HSE06 relaxation and single point, in our DFT code (169 atoms): 25 s on one H100.", "r²SCAN force constants by finite differences, in our DFT code, 2 runs (168 to 169 atoms): 208 to 839 s each on 8 vCPUs (AMD EPYC, Intel Xeon).", "the molecule F₂ in each method, with its modes, in our DFT code (2 atoms): 210 s on 8 vCPUs (Intel Xeon).", "rough r²SCAN relaxations of a search, in our DFT code (168 atoms): 52 s on 8 vCPUs (AMD EPYC).", "single points in HSE06, DD-PBE0, HISS, with the search for lower states, in our DFT code (168 atoms): 49 s on one H200.", "HSE06 relaxation and single point, in our DFT code (168 atoms): 31 s on one H200.", "single points in r²SCAN, HSE06, DD-PBE0, HISS, with the search for lower states, in our DFT code (168 atoms): 198 s on one H200.", "single points in HSE06, with the search for lower states, in our DFT code (168 atoms): 40 s on one H200."]}